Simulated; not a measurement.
{"formula": "Mo2Mn4Zn3C3", "space_group": "C2/c", "property": "altermagnetism and spin splitting", "method": {"name": "r²SCAN", "program": "dft", "known_error": "Its classing of a given order agreed with a second analysis for all 137 antiferromagnets in our tests, so it is as sure as the calculated order and structure."}, "notes": ["These values belong to the calculated collinear order, which may well not be the real one, and another order would have others.", "The remaining notes are on the crystal's structure and ground state.", "r²SCAN can give a metal moments that are too large, or that the real one lacks, and can choose the wrong order."], "values": {"is_altermagnet": false, "largest_spin_moment_within_a_sphere_μB": 2.58, "best_other_order_less_best_altermagnet_meV_per_magnetic_atom": -6.2}, "structure": {"cell": {"a": 8.826, "b": 5.082, "c": 13.145, "beta": 102.99}, "sites": [["Mo", "8f", 0.0544, 0.0847, 0.9088], ["Mn", "8f", 0.1113, 0.4166, 0.0851], ["Mn", "8f", 0.222, 0.4157, 0.4149], ["Zn", "4e", 0, 0.5312, 0.25], ["Zn", "8f", 0.1927, 0.1095, 0.2499], ["C", "4c", 0.25, 0.25, 0], ["C", "8f", 0.0847, 0.2539, 0.5]], "relaxed_in": "r²SCAN", "starting_structure": "a calculated one from the Open Quantum Materials Database"}, "ground_state": {"method": "r²SCAN", "program": "dft", "energy_above_hull_meV_per_atom": 54, "magnetic_order": "antiferromagnetic"}, "notes_on_the_results": {"notes": ["In the calculated order, spins are opposed in all of the Mn2–Mn2 pairs at 2.76 Å and in all of the Mn1–Mn1 pairs at 2.76 Å. An element's sites are numbered as they come in the structure. The real crystal's pattern can be another.", "It isn't an altermagnet, since an inversion takes one spin's atoms to the other's, which makes the two spins' bands the same at every k-point. Of the orders that were searched, the best altermagnet lies 6.2 meV per Mn higher. The two oppose about the same shares of the near pairs of spins, so a list of orders by those shares may show them as one."]}}